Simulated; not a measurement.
{"material": "amorphous SiO₂/largely crystalline HfO₂ with an oxide layer of 50% Be and 50% Mg, at 10.9×10¹⁴ cations/cm²", "family": "thinner and thicker dipole layers between amorphous silica and largely crystalline hafnia", "design": {"dopant": "Be", "codopant": "Mg", "share": 50, "cations": 12}, "added_cations_1e14_per_cm2": {"Be": 5.44, "Mg": 5.44}, "method": "Learned potentials made this structure. NEP89 quenched the two films, and PET-MAD relaxed them, and then, with every mass set to 25 u, melted the middle of the stack at 5000 K, held it at 3200 K for 4.5 ps, cooled it to 1400 K in 9 ps and then to 100 K, and relaxed it. r²SCAN at 500 eV (PAW, Γ point, dipole correction) then relaxed it for up to 12 steps, towards 0.12 eV/Å. Atoms tagged 0 stayed where the potentials put them, and those tagged 2 moved as one body. The undoped stacks' and crystalline oxides' values were calculated beforehand in the DFT code, with the same PAW files. A threshold shift is the vacuum step of a blank, which is the same stack with a layer of HfO₂, less this stack's. The blank's layer has as many cations as this one. What HSE06 adds to the blank is taken from a blank with eight. No cell was tested for whether bonds still join the silica to the hafnia.", "check_against_measurements": "At this dose the method failed its check. With La, Al and Y, mean shifts from the blank were 0.37 V off, where predicting no shift gives 0.29, though the three came out in the measured order. From the stack with no layer, which wasn't the check's zero, they were 0.20 V off. The measured values were interpolated or scaled from other doses, and the other elements and quantities are unchecked at this one. No measured shift was compared for Be. Measured with Mg alone, in other stacks: −0.2 V (Ritzenthaler et al., ICICDT 2015) and −0.5 V (Sato et al., VLSI Symposium 2008), both at unknown doses.", "limits": "There is no silicon channel, gate metal or fixed charge, and the layer was put at the interface by hand. The potentials have no explicit long-range electrostatics. PET-MAD's energies favour large dipoles more than r²SCAN's do, so it probably exaggerates differences between layers. The slab's free faces can set its gap. The melt's height is fixed by an assumed volume for each oxide, which the added thickness mostly repeats.", "note": "This is one small glass. Its step scatters from glass to glass by 0.6 to 1.2 V, depending on the layer, so only the mean of many is a prediction. A state's shares are as the DFT code divides it among the atoms, and another division would give other shares.", "zero_of_the_shifts": "The blank only adds HfO₂ to HfO₂, which should shift nothing, yet its vacuum step lies 0.41 ± 0.05 V from that of the stack with no layer, for an unknown cause. So the zero of these shifts is unsure by about that much, and those from the blank were mostly more negative than the measured ones. This layer's mean shift is negative from the blank and positive from the stack with no layer, so the calculation doesn't show which way it moves a threshold.", "threshold_shift_of_all_cells_V": {"mean": -0.399, "standard_error": 0.084, "cells": 128, "mean_from_the_stack_with_no_layer": 0.011}, "r2SCAN": {"vacuum_step_hafnia_less_silica_eV": -1.533, "slab_gap_eV": 2.989, "highest_filled_state_shares": {"O": 0.94, "Si": 0.04, "Hf": 0.0, "Be": 0.0, "Mg": 0.02}, "lowest_empty_state_shares": {"O": 0.43, "Si": 0.0, "Hf": 0.53, "Be": 0.01, "Mg": 0.03}, "threshold_shift_V": -0.296, "largest_force_left_eV_per_angstrom": 0.114, "dopants": {"Be": {"effective_coordination_number": 3.07, "oxygen_bond_angstrom": 1.559, "share_of_its_oxygens_on_Si": 0.35, "share_of_its_oxygens_on_Hf": 0.82}, "Mg": {"effective_coordination_number": 4.06, "oxygen_bond_angstrom": 2.03, "share_of_its_oxygens_on_Si": 0.45, "share_of_its_oxygens_on_Hf": 0.59}}, "Si_O_Si_bridges": 41, "oxygens_on_one_Si": 15, "O_O_bonds": 0}, "structure_from_the_learned_potentials": {"cell_angstrom": [10.5, 10.5, 29.0], "elements": "O Si O O O O Si O O O Si O O O Si O O Si O Si O Si O O O Si O Si Si O Si Si O O O O Si O O O O O Si O O O O O Si Si Si Si O O O O O O O O Si O O Si Si Si O O Si O Si O O Hf O Hf Hf Hf Hf O Hf O Hf Hf O O Hf O Hf O Hf O Hf O O Hf O O O Hf O Hf O O O O O O O O O O Hf O O O O O O O O O O O Hf Hf Hf O Hf O O Hf O O O O Hf O Hf O Hf O O O Be O O Be O Mg Be Be Mg O Mg O Be O Mg O O Be O Mg O O Mg O", "tags": "010100001001101001000101011101000010001111011110110101011011111010010011112211221221121212112222111112212221122121222111122212211112121112222121111111111111111111111111", "positions_angstrom": [[2.121, 7.28, 5.491], [5.901, 8.632, 10.201], [10.264, 1.556, 8.226], [6.189, 3.558, 12.753], [2.691, 8.242, 7.98], [8.355, 8.876, 7.045], [4.831, 10.38, 6.374], [0.05, 10.174, 6.265], [7.24, 1.087, 13.347], [6.27, 8.581, 8.613], [0.687, 0.964, 7.002], [1.328, 10.061, 10.296], [1.542, 2.551, 10.115], [10.127, 7.461, 5.862], [1.689, 5.995, 10.921], [0.096, 8.623, 8.277], [5.405, 4.219, 6.64], [4.488, 6.107, 10.102], [1.073, 3.748, 7.83], [0.381, 2.865, 8.985], [3.674, 9.359, 5.796], [9.583, 3.801, 11.372], [3.021, 3.514, 5.967], [6.812, 7.893, 11.381], [0.8, 4.905, 5.507], [5.97, 2.09, 13.385], [1.738, 4.829, 14.55], [2.429, 9.845, 15.942], [0.868, 6.426, 6.074], [6.149, 1.641, 17.532], [1.425, 3.586, 6.255], [3.498, 0.993, 8.597], [4.831, 1.484, 5.9], [4.603, 10.494, 7.967], [5.884, 10.14, 10.686], [6.742, 6.724, 6.883], [9.913, 8.779, 6.815], [4.023, 2.496, 8.199], [3.608, 0.817, 10.228], [0.529, 5.005, 11.045], [9.104, 10.18, 12.034], [8.706, 4.918, 12.063], [6.857, 8.356, 7.127], [2.951, 5.637, 9.959], [4.296, 5.154, 13.823], [9.639, 3.55, 9.723], [5.174, 5.482, 11.393], [1.055, 6.288, 7.693], [2.753, 4.928, 13.354], [5.603, 5.045, 12.853], [1.317, 7.613, 8.583], [7.024, 7.69, 12.983], [0.813, 2.128, 5.852], [0.667, 8.643, 12.829], [2.126, 0.716, 7.744], [3.387, 9.458, 12.041], [2.048, 1.198, 12.295], [6.137, 9.443, 6.131], [8.602, 2.352, 11.588], [1.159, 7.403, 10.203], [2.461, 0.024, 11.257], [2.776, 3.708, 12.284], [5.634, 2.34, 14.939], [5.452, 5.758, 7.254], [8.712, 1.176, 12.624], [3.242, 7.932, 6.462], [4.287, 6.706, 6.647], [4.543, 7.718, 10.219], [4.372, 2.923, 6.656], [5.309, 5.519, 8.86], [1.622, 2.672, 11.757], [6.698, 6.108, 13.471], [4.856, 1.199, 12.605], [0.593, 4.664, 16.212], [2.568, 3.408, 21.488], [4.319, 4.823, 21.974], [7.914, 5.806, 18.197], [9.628, 3.402, 19.413], [4.318, 10.07, 21.988], [6.073, 5.935, 21.694], [6.037, 8.27, 19.232], [9.567, 3.405, 21.492], [0.818, 4.82, 21.974], [2.44, 5.934, 19.038], [2.912, 0.913, 16.21], [2.568, 0.683, 21.692], [9.605, 8.407, 19.39], [4.317, 8.696, 23.46], [2.602, 8.976, 19.345], [7.815, 3.447, 23.447], [4.437, 0.602, 17.986], [8.642, 3.504, 14.96], [9.569, 2.154, 23.076], [2.568, 8.656, 21.504], [4.315, 3.451, 23.445], [0.82, 10.068, 21.988], [9.653, 1.001, 14.014], [9.554, 4.46, 17.719], [4.533, 9.846, 19.704], [7.131, 2.89, 16.137], [0.582, 2.053, 19.447], [7.82, 4.82, 21.978], [0.818, 6.254, 23.505], [6.512, 7.148, 17.493], [4.319, 1.012, 23.504], [6.066, 3.41, 21.49], [6.066, 8.658, 21.504], [3.848, 4.6, 19.714], [0.538, 2.579, 15.869], [0.819, 1.01, 23.506], [0.821, 3.449, 23.445], [7.803, 7.252, 19.697], [2.569, 7.401, 23.083], [1.82, 5.818, 17.221], [7.824, 6.254, 23.508], [9.568, 0.677, 21.697], [6.071, 0.683, 21.694], [9.78, 6.062, 15.392], [2.346, 3.204, 17.505], [9.669, 9.976, 17.998], [0.716, 9.858, 19.929], [9.57, 5.933, 21.69], [9.567, 8.654, 21.503], [4.319, 6.256, 23.503], [7.815, 0.526, 18.129], [7.817, 10.068, 21.99], [6.069, 2.158, 23.075], [1.142, 7.513, 19.379], [2.633, 2.839, 19.417], [2.973, 9.161, 17.327], [2.478, 0.655, 18.823], [2.57, 2.159, 23.074], [3.209, 9.193, 14.69], [2.567, 5.935, 21.689], [6.122, 9.67, 17.61], [7.896, 4.616, 19.86], [9.762, 9.38, 13.868], [7.819, 1.009, 23.509], [9.57, 7.401, 23.083], [0.819, 8.696, 23.46], [6.07, 7.404, 23.085], [3.973, 7.393, 19.254], [7.814, 8.695, 23.461], [0.989, 4.612, 19.838], [1.914, 2.168, 16.445], [8.098, 2.076, 19.279], [9.423, 7.202, 17.74], [9.992, 9.618, 16.578], [2.396, 6.319, 12.428], [6.222, 3.201, 19.344], [4.939, 0.656, 11.146], [0.968, 0.651, 19.155], [6.712, 8.467, 16.028], [6.73, 4.288, 17.483], [2.451, 8.172, 13.165], [8.548, 1.409, 16.432], [9.622, 2.134, 15.248], [8.926, 8.76, 15.767], [4.651, 9.893, 13.498], [7.773, 9.736, 19.765], [4.502, 2.078, 19.316], [9.473, 7.288, 16.207], [6.139, 8.634, 14.021], [10.428, 9.042, 10.987], [0.216, 3.047, 12.396], [0.786, 9.692, 15.718], [8.726, 5.265, 13.892], [8.575, 7.818, 13.344]]}, "structure_after_r2SCAN": {"cell_angstrom": [10.5, 10.5, 29.0], "elements": "O Si O O O O Si O O O Si O O O Si O O Si O Si O Si O O O Si O Si Si O Si Si O O O O Si O O O O O Si O O O O O Si Si Si Si O O O O O O O O Si O O Si Si Si O O Si O Si O O Hf O Hf Hf Hf Hf O Hf O Hf Hf O O Hf O Hf O Hf O Hf O O Hf O O O Hf O Hf O O O O O O O O O O Hf O O O O O O O O O O O Hf Hf Hf O Hf O O Hf O O O O Hf O Hf O Hf O O O Be O O Be O Mg Be Be Mg O Mg O Be O Mg O O Be O Mg O O Mg O", "tags": "010100001001101001000101011101000010001111011110110101011011111010010011112211221221121212112222111112212221122121222111122212211112121112222121111111111111111111111111", "positions_angstrom": [[2.121, 7.28, 5.491], [5.842, 8.59, 10.181], [10.264, 1.556, 8.226], [6.064, 3.51, 12.736], [2.691, 8.242, 7.98], [8.355, 8.876, 7.045], [4.831, 10.38, 6.374], [0.05, 10.174, 6.265], [7.116, 1.035, 13.251], [6.27, 8.581, 8.613], [0.687, 0.964, 7.002], [1.228, 10.054, 10.272], [1.521, 2.557, 10.124], [10.127, 7.461, 5.862], [1.642, 5.966, 10.904], [0.096, 8.623, 8.277], [5.405, 4.219, 6.64], [4.432, 6.077, 10.078], [1.073, 3.748, 7.83], [0.381, 2.865, 8.985], [3.674, 9.359, 5.796], [9.501, 3.762, 11.337], [3.021, 3.514, 5.967], [6.734, 7.807, 11.339], [0.8, 4.905, 5.507], [5.847, 2.032, 13.336], [1.633, 4.799, 14.547], [2.271, 9.801, 15.896], [0.868, 6.426, 6.074], [5.977, 1.545, 17.485], [1.425, 3.586, 6.255], [3.498, 0.993, 8.597], [4.831, 1.484, 5.9], [4.603, 10.494, 7.967], [5.82, 10.083, 10.704], [6.742, 6.724, 6.883], [9.913, 8.779, 6.815], [4.023, 2.496, 8.199], [3.545, 0.78, 10.218], [0.448, 5.021, 11.053], [8.992, 10.12, 11.978], [8.592, 4.862, 12.009], [6.857, 8.356, 7.127], [2.899, 5.587, 9.941], [4.207, 5.116, 13.843], [9.615, 3.541, 9.693], [5.071, 5.467, 11.401], [1.055, 6.288, 7.693], [2.664, 4.895, 13.364], [5.495, 5.0, 12.849], [1.317, 7.613, 8.583], [6.933, 7.619, 12.938], [0.813, 2.128, 5.852], [0.562, 8.608, 12.799], [2.126, 0.716, 7.744], [3.281, 9.41, 12.003], [1.955, 1.155, 12.285], [6.137, 9.443, 6.131], [8.535, 2.299, 11.524], [1.153, 7.393, 10.198], [2.369, -0.005, 11.23], [2.704, 3.661, 12.315], [5.492, 2.223, 14.892], [5.452, 5.758, 7.254], [8.6, 1.118, 12.559], [3.242, 7.932, 6.462], [4.287, 6.706, 6.647], [4.473, 7.692, 10.17], [4.372, 2.923, 6.656], [5.309, 5.519, 8.86], [1.553, 2.64, 11.766], [6.61, 6.046, 13.458], [4.732, 1.155, 12.558], [0.462, 4.58, 16.187], [2.37, 3.292, 21.434], [4.121, 4.707, 21.92], [7.731, 5.711, 18.144], [9.437, 3.308, 19.359], [4.12, 9.954, 21.933], [5.875, 5.819, 21.639], [5.847, 8.169, 19.175], [9.369, 3.289, 21.438], [0.62, 4.704, 21.92], [2.253, 5.846, 19.001], [2.742, 0.867, 16.188], [2.37, 0.567, 21.637], [9.422, 8.304, 19.336], [4.119, 8.58, 23.405], [2.414, 8.891, 19.286], [7.617, 3.331, 23.392], [4.26, 0.513, 17.938], [8.461, 3.411, 14.91], [9.371, 2.038, 23.022], [2.37, 8.54, 21.45], [4.117, 3.335, 23.39], [0.622, 9.952, 21.933], [9.514, 0.948, 13.962], [9.38, 4.371, 17.669], [4.345, 9.757, 19.652], [6.971, 2.793, 16.098], [0.375, 1.95, 19.388], [7.622, 4.704, 21.923], [0.62, 6.138, 23.45], [6.335, 7.055, 17.443], [4.121, 0.896, 23.45], [5.868, 3.294, 21.436], [5.868, 8.542, 21.45], [3.648, 4.502, 19.677], [0.372, 2.503, 15.803], [0.621, 0.894, 23.451], [0.623, 3.333, 23.39], [7.61, 7.146, 19.652], [2.371, 7.285, 23.029], [1.632, 5.794, 17.186], [7.626, 6.138, 23.453], [9.37, 0.561, 21.642], [5.873, 0.567, 21.639], [9.629, 5.971, 15.361], [2.105, 3.178, 17.463], [9.489, 9.866, 17.947], [0.524, 9.766, 19.877], [9.372, 5.817, 21.635], [9.369, 8.538, 21.448], [4.121, 6.14, 23.449], [7.638, 0.422, 18.072], [7.619, 9.952, 21.935], [5.871, 2.042, 23.02], [0.953, 7.423, 19.342], [2.42, 2.746, 19.362], [2.814, 9.098, 17.271], [2.285, 0.568, 18.78], [2.372, 2.043, 23.019], [3.084, 9.179, 14.653], [2.369, 5.819, 21.634], [5.942, 9.574, 17.551], [7.703, 4.516, 19.804], [9.641, 9.323, 13.82], [7.621, 0.893, 23.455], [9.372, 7.285, 23.029], [0.621, 8.58, 23.405], [5.872, 7.288, 23.031], [3.783, 7.31, 19.198], [7.616, 8.579, 23.406], [0.794, 4.512, 19.79], [1.739, 2.114, 16.399], [7.916, 1.975, 19.215], [9.241, 7.107, 17.69], [9.823, 9.549, 16.518], [2.335, 6.278, 12.421], [6.036, 3.1, 19.281], [4.863, 0.599, 11.121], [0.778, 0.555, 19.106], [6.541, 8.365, 15.97], [6.552, 4.202, 17.419], [2.341, 8.136, 13.138], [8.397, 1.317, 16.391], [9.456, 2.058, 15.201], [8.782, 8.672, 15.715], [4.549, 9.847, 13.454], [7.579, 9.638, 19.709], [4.299, 2.003, 19.238], [9.323, 7.206, 16.16], [6.02, 8.558, 13.956], [10.343, 9.001, 10.943], [0.135, 3.027, 12.369], [0.633, 9.637, 15.672], [8.612, 5.158, 13.847], [8.479, 7.758, 13.298]]}, "run_times": ["melt and quench of 2 cells with the learned potential PET-MAD, 64 runs (168 atoms): 2,767 to 6,503 s each on 4 vCPUs (AMD EPYC, Intel Xeon).", "r²SCAN relaxation, 128 runs (168 atoms): 121 to 727 s each on 16 vCPUs (AMD EPYC, Intel Xeon).", "HSE06 single point, 4 runs (168 atoms): 395 to 955 s each on 16 vCPUs (AMD EPYC, Intel Xeon)."]}